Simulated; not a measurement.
{"formula": "La3FeGa3Ge2", "space_group": "P-62m", "property": "electric field gradients and quadrupole couplings", "method": {"name": "r²SCAN", "program": "dft", "known_error": "In our tests on 74 crystals, none a known magnet or with a U, 83 quadrupole couplings lay typically 10% from the measured ones, but small ones can be far off, and in four salts with nearly degenerate d orbitals Fe's Mössbauer splittings were mostly 1.6 to 3 times too large."}, "notes": ["The gradients are for atoms at rest. Vzz is the tensor's principal value of largest size. A coupling is the size of eQVzz/h, for the isotope's tabulated quadrupole moment Q (Stone, IAEA, INDC(NDS)-0833, 2021).", "The remaining notes are on the crystal's structure and ground state.", "r²SCAN puts the magnetic metals Cr, Fe and Co too low in energy beside many of their compounds, so one that has been made can seem unstable, most of all where that element is among its competing phases.", "r²SCAN can give a metal moments that are too large, or that the real one lacks, and can choose the wrong order."], "caution": "Some of these results are doubtful; see the notes after them.", "values": {"sites": {"La": {"Vzz_1e21_V_per_m2": 8.67, "asymmetry": 0.52, "isotope": "139La", "quadrupole_coupling_size_MHz": 43.2, "highest_NQR_line_MHz": 9.0}, "Fe": {"Vzz_1e21_V_per_m2": -4.05, "asymmetry": 0.5}, "Ga": {"Vzz_1e21_V_per_m2": -8.51, "asymmetry": 0.09, "Vzz_axis": "along c", "isotope": "69Ga", "quadrupole_coupling_size_MHz": 35.2, "highest_NQR_line_MHz": 17.6}, "Ge": {"Vzz_1e21_V_per_m2": -13.5, "asymmetry": 0.09, "isotope": "73Ge", "quadrupole_coupling_size_MHz": 64.0, "highest_NQR_line_MHz": 10.7}}}, "structure": {"cell": {"a": 7.326, "c": 4.343}, "sites": [["La", "3f", 0.4015, 0, 0], ["Fe", "1a", 0, 0, 0], ["Ga", "3g", 0.7808, 0, 0.5], ["Ge", "2d", "1/3", "2/3", 0.5]], "relaxed_in": "r²SCAN", "starting_structure": "a calculated one from the Alexandria database"}, "ground_state": {"method": "r²SCAN", "program": "dft", "energy_above_hull_meV_per_atom": 141, "magnetic_order": "antiferromagnetic"}, "notes_on_the_results": {"notes": ["By Löwdin's projections, Ga's p orbital along the axis of Vzz holds 0.89 electrons, and the two across it 0.65 each on average. These counts move charge from anions to cations, so they compare only between sites with like neighbours, and to about 0.03 electron. In our tests such counts followed large changes of a gradient, but not always those of about 10%.", "At La, Fe and Ge, a coarser mesh of k-points may change the gradient by up to a quarter, or by 0.04 × 10²¹ V/m² where it is small.", "The gradients are those of the magnetic state, whose order, uneven filling of the orbitals or slight distortion can give a site a gradient or an asymmetry that the structure's symmetry forbids. Where it makes a site's atoms differ, the largest is given. Vzz runs from −8.51 to −7.67 at Ga, from +5.37 to +8.67 at La and from −13.5 to −13.0 at Ge. An NQR line leaves out the hyperfine field of that order, which would split it.", "The remaining notes are on the crystal's structure and ground state.", "In its magnetic order, a distortion shifts atoms by up to 0.07 Å, which is averaged out in the structure that is given."]}, "run_times": {"this_property": ["r²SCAN single point with electric field gradients, 2 runs (36 atoms, spin-polarised): 3.1 min (120 k-points) and 8.1 min (80 k-points) on 16 vCPUs.", "r²SCAN single point (36 atoms, 144 k-points, spin-polarised): 11 min on 16 vCPUs (Intel Xeon).", "Together these used 5.8 vCPU-hours."]}}